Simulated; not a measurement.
{"formula": "CaCu2Zn5", "space_group": "Immm", "property": "optical response and colour of a metal", "method": {"name": "r²SCAN", "program": "dft", "known_error": "In our tests on 21 metals, its reflectance near 633 nm missed the measured one by 4 percentage points in the median, but by 19 to 28 in copper, TiN and AuAl₂, and in an earlier test by 38 in VN."}, "notes": ["The spectrum is that of independent particles, without local fields or spin–orbit coupling. The free electrons' damping isn't calculated, but taken as 0.1 eV. The transitions between bands are smeared by 0.1 eV, and their lifetimes, which would smooth peaks and dips, are left out.", "A reflectance is a flat surface's at normal incidence, and the colour is that of its mirror reflection in daylight. They and ε are means over polarisations. The film is free-standing and has that mean ε, and the sunlight is AM1.5G. The sphere is far smaller than the wavelength, and a value for a range is a mean over photon energy.", "r²SCAN puts the filled d bands of Cu too high, so any transitions from them begin too low, in a true metal by some tenths of an eV.", "The lowest plasmon is taken as the first energy at which ε₁ rises through zero with an ε₂ under 2, or under 5 if that zero is sharp. The strongest peak of energy loss can lie far higher. Over 8 eV ε₁ often grazes zero, so the plasmon can be many eV wide, and another zero could have counted. Its energy hasn't been tested against measurement."], "values": {"unscreened_plasma_energy_of_free_electrons_eV": 6.86, "least_unscreened_plasma_energy_over_polarisations_eV": 6.52, "polarisation_of_plasmon_and_onset": "along a", "lowest_plasmon_eV": 11.36, "interband_onset_eV": null, "reflectance_percent": {"450 nm": 72, "550 nm": 83, "633 nm": 84, "650 nm": 84}, "permittivity_at_633_nm": {"ε1": -22, "ε2": 11}, "interband_ε2": {"0.5 eV": 126, "0.75 eV": 69, "1 eV": 48, "1.25 eV": 31, "1.5 eV": 19, "2 eV": 9.9, "3 eV": 4.8, "5 eV": 4.1}, "plasmonic_quality_−ε1/ε2_at_633_nm": 2.0, "colour_CIELAB": {"L*": 93, "a*": -2, "b*": 7, "C*": 7}, "sunlight_absorbed_by_an_opaque_piece_percent": 17, "daylight_through_a_10_nm_film_percent": 32, "width_of_hyperbolic_range_eV": 0.0, "absorption_of_a_small_sphere_in_water_um2_per_um3": {"400 to 700 nm": 18, "700 to 1350 nm": 1.7}, "mean_interband_ε2_from_800_to_2500_nm": 52}, "structure": {"cell": {"a": 3.863, "b": 7.178, "c": 9.434}, "sites": [["Ca", "2a", 0, 0, 0], ["Cu", "4j", 0.5, 0, 0.247], ["Zn", "2d", 0.5, 0, 0.5], ["Zn", "8l", 0, 0.1857, 0.35]], "relaxed_in": "r²SCAN", "starting_structure": "a calculated one from the Alexandria database"}, "ground_state": {"method": "r²SCAN", "program": "dft", "energy_above_hull_meV_per_atom": 81, "magnetic_order": "none"}, "notes_on_the_results": {"notes": ["The free electrons' plasma energy is 6.86 eV (7.3 along a, 6.5 along b and 6.7 along c). The plasmon is given for light polarised along a, where the crystal conducts best. With the transitions between bands, the lowest plasmon lies at 11.36 eV, where that polarisation's ε₁ rises through zero and ε₂, with the free electrons' part, is 0.81.", "Up to 8 eV, the mean ε₂ of the transitions between bands has a local peak of 7.5 at 3.8 eV. For light polarised along a, the ε₂ of the transitions between bands is already over 1 at 0.3 eV, the lowest energy that is looked at, so no onset is given. A clear window, in which it stays under 1 just above the plasmon, is looked for only where the plasmon lies under 5 eV.", "The absorption of a small sphere of it in water has no strong, clear peak between 0.5 and 5 eV, but rises to 128 μm² per μm³ by 5 eV. The sphere's plasmon needs ε₁ near −3.5 and a small ε₂."]}, "run_times": {"this_property": ["r²SCAN single point with independent-particle optics (8 atoms, 540 k-points, 270-point k-mesh for the optics, 102 bands, k·p interpolation between the k-points): 1.9 min on 4 vCPUs (AMD EPYC)."]}}